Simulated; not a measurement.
{"formula": "NaInSeS", "space_group": "I2_12_12_1", "property": "electric field gradients and quadrupole couplings", "method": {"name": "r²SCAN+rVV10", "program": "dft", "known_error": "In our tests on 74 crystals, 83 quadrupole couplings of various elements lay typically 10% from the measured ones, and within 25% four times in five, though small ones can be far off."}, "notes": ["The gradients are for atoms at rest. Vzz is the tensor's principal value of largest size. A coupling is the size of eQVzz/h, for the isotope's tabulated quadrupole moment Q (Stone, IAEA, INDC(NDS)-0833, 2021).", "Spin–orbit coupling is left out, which can move the gradients at and beside In. In our tests it moved some heavy elements' by next to nothing, and Bi's in Bi₂Se₃ by over half.", "The remaining notes are on the crystal's structure and ground state.", "The gap in r²SCAN+rVV10 is typically 20 to 30% too narrow, by our tests."], "structure": {"cell": {"a": 6.614, "b": 6.742, "c": 9.832}, "sites": [["Na", "4c", 0, 0.25, 0.1028], ["In", "4c", 0, 0.25, 0.6214], ["Se", "4a", 0.7244, 0, 0.25], ["S", "4b", 0.25, 0.957, 0]], "relaxed_in": "r²SCAN+rVV10", "starting_structure": "a calculated one from the Open Quantum Materials Database"}, "values": {"sites": {"Na": {"Vzz_1e21_V_per_m2": 1.03, "asymmetry": 0.61, "isotope": "23Na", "quadrupole_coupling_size_MHz": 2.58, "highest_NQR_line_MHz": 1.37}, "In": {"Vzz_1e21_V_per_m2": 6.41, "asymmetry": 0.29, "Vzz_axis": "along c", "isotope": "115In", "quadrupole_coupling_size_MHz": 120, "highest_NQR_line_MHz": 19.8}, "Se": {"Vzz_1e21_V_per_m2": -20.3, "asymmetry": 0.75}, "S": {"Vzz_1e21_V_per_m2": -10.2, "asymmetry": 0.77, "isotope": "33S", "quadrupole_coupling_size_MHz": 17.0, "highest_NQR_line_MHz": 9.32}}}, "ground_state": {"method": "r²SCAN+rVV10", "program": "dft", "energy_above_hull_meV_per_atom": 57, "magnetic_order": "none"}, "notes_on_the_results": {"notes": ["By Löwdin's projections, In's p orbital along the axis of Vzz holds 0.50 electrons, and the two across it 0.53 each on average. These counts move charge from anions to cations, so they compare only between sites with like neighbours, and to about 0.03 electron. In our tests an imbalance of under 0.2 electron followed the gradient poorly."]}, "run_times": {"this_property": ["r²SCAN+rVV10 single point with electric field gradients (8 atoms, 200 k-points): 25 s on 4 vCPUs (Intel Xeon).", "r²SCAN+rVV10 single point (8 atoms, 200 k-points): 34 s on 4 vCPUs (Intel Xeon).", "Together these used 3.9 vCPU-minutes."]}}